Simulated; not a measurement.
{"formula": "BaCuScTe2Se", "space_group": "Cmcm", "property": "point defect", "of": {"defect": "Mg on Cu's site"}, "method": {"name": "r²SCAN+rVV10 supercell at one k-point, searched from several starting structures in PBEsol, corrected for its size, and set against HSE06's band edges", "program": "VASP 6.6.1, with our DFT code for the band edges and the permittivity, and pydefect 0.10.1 for the correction"}, "notes": ["Charges from +1 to −1 were calculated, in a supercell of 48 atoms whose images lie 9.6 Å apart. There, at one mean-value k-point, away from Γ, VASP relaxed ten defect structures with PBEsol, and then, with r²SCAN+rVV10, the best at each charge that the defect held. A relaxation stops, often at its first step in the second functional, once it is predicted to gain under 4 meV more in the first or 8 meV in the second, and that gain is counted. One that runs out of steps may have up to 50 meV left. The size correction (after Kumagai and Oba) uses a static permittivity of 15 to 25 by axis.", "Only the nearest neighbours are listed, so longer bonds may be left out.", "The remaining notes are on the crystal's structure and ground state.", "r²SCAN+rVV10 puts Cu's and Ag's filled d levels too high, so such a compound's gap is typically 0.6 to 1.1 eV too narrow, and can close.", "With spin–orbit coupling a gap in r²SCAN+rVV10 is usually too narrow, so it needn't be nearer the real one than the gap without."], "caution": "Some of these results are doubtful; see the notes after them.", "structure": {"cell": {"a": 4.225, "b": 14.522, "c": 10.556}, "sites": [["Ba", "4c", 0, 0.2656, 0.25], ["Cu", "4c", 0, 0.5277, 0.25], ["Sc", "4a", 0, 0, 0], ["Te", "8f", 0, 0.3652, 0.5535], ["Se", "4c", 0, 0.9393, 0.25]], "relaxed_in": "r²SCAN+rVV10", "starting_structure": "a calculated one from the Open Quantum Materials Database"}, "values": {"host_band_gap_eV": 1.01, "stable_charges": [1, 0], "further_charges_may_be_stable": true, "transition_levels": [{"charges": "+1/0", "above_valence_band_eV": 1.0, "below_conduction_band_eV": 0.02, "kind": "shallow donor"}], "formation_energy_with_fermi_level_at_valence_band_top_eV": {"+1": 0.14, "0": 1.13}, "formation_energy_with_fermi_level_in_mid_gap_eV": 0.65, "growth_for_these_energies": {"favours_the_defect": "most", "chemical_potentials_from_elements_at_0_K_eV": {"Mg": -1.95, "Cu": 0.0}, "in_equilibrium_with": ["elemental Cu", "solid BaCuScSe₃ from OQMD", "solid BaCuScTe₃ from OQMD", "solid BaTe from the Materials Project", "solid MgSe from the Materials Project", "solid BaSc₂Se₄ (structure by analogy)"]}}, "ground_state": {"method": "r²SCAN+rVV10", "program": "our DFT code", "energy_above_hull_meV_per_atom": 4, "magnetic_order": "none"}, "notes_on_the_results": {"notes": ["Aligned by the mean electrostatic potential, HSE06's valence-band top lies 0.36 eV below r²SCAN+rVV10's, and its conduction-band bottom 0.14 eV above r²SCAN+rVV10's, whose gap is 0.51 eV with the supercell's settings. These values leave out spin–orbit coupling, which narrows the ground state's gap by 0.14 eV. Unless it is said below, a deep level stays put while those edges move, so its depth changes by that edge's shift.", "The level (+1/0) is shallow: no deeper state of its electron was found by a search that began in PBEsol, and a hydrogen-like model with a calculated band mass of 0.5 free-electron masses binds it by roughly 0.018 eV.", "At a charge of +1, it has 2 Se at 2.50 Å and 2 Te at 2.69 Å, where Cu had 2 Se at 2.47 Å and 2 Te at 2.59 Å.", "These energies put the crystal 4 meV per atom above its competing phases of other formulas, which is within the functional's error, so it is taken as level with them, which narrows the chemical potentials' range or fixes them.", "At a charge of −1 the extra electrons spread widely from each of the search's usual starting structures that settled in PBEsol, whose conduction band lies too low. So four distorted starting structures were relaxed again at a k-point where that band lies 0.43 eV higher. None gave a settled structure with those electrons localised in the gap. A DX centre isn't ruled out."], "on_the_method": {"known_error": "Twenty donors' levels were 0.15 eV from measured ones on average, but the seven deeper than 0.1 eV were 0.4 off and the worst 1.4; formation energies were 0.5 eV off for Schottky and Frenkel pairs, nearly all in halides, and a like calculation of neutral oxygen vacancies was 0.8 eV off."}}, "run_times": {"this_property": ["Our DFT code, r²SCAN single point, 2 runs (12 atoms): 16 s (48 k-points) and 30 s (144 k-points) on 4 vCPUs (AMD EPYC).", "Our DFT code, r²SCAN single point with band energies (12 atoms, 96 k-points, bands at 99 k-points): 16 s on 16 vCPUs (AMD EPYC).", "Our DFT code, r²SCAN single point with band energies (12 atoms, 96 k-points, bands at 8 k-points): 22 s on 4 vCPUs (AMD EPYC).", "Our DFT code, HSE06 single point with band energies (12 atoms, 81 k-points, bands at 1 k-point): 3.4 min on 16 vCPUs (AMD EPYC).", "Our DFT code, HSE06 single point (12 atoms, 81 k-points): 3.7 min on 16 vCPUs (AMD EPYC).", "Our DFT code, r²SCAN single point with band energies (12 atoms, 81 k-points, bands at 4 k-points): 14 s on 4 vCPUs (Intel Xeon).", "Our DFT code, r²SCAN DFPT Γ-point phonons, permittivity and Born charges with their ground state (12 atoms, 96 k-points, 324-point k-mesh for the density and further k-points of its own for the field's response): 3.1 min on 16 vCPUs (AMD EPYC).", "pydefect, finite-size charge corrections, 9 runs: 2 to 3 s each on 4 vCPUs (AMD EPYC), summing to 21 s.", "Its runs, timed or not, include those on the perfect crystal, and any on an element, but not those behind its hull of competing phases."]}}